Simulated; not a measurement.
{"formula": "Rb2Co(H2P2O7)2·2H2O", "space_group": "P-1", "property": "lattice thermal conductivity", "of": {"temperature_K": 300}, "method": {"name": "the phonons' Boltzmann equation with three-phonon, four-phonon and isotope scattering but none by spins, and wave-like tunnelling between branches, on forces from r²SCAN+U", "program": "The DFT code, phono3py 4.13 and FourPhonon 1.3, with our own scripts for the force constants", "known_error": "In our tests near 300 K, some in PBEsol, crystals that were too anharmonic for this method or had imaginary modes came out at 0.3 to 4 times the measured value."}, "notes": ["The crystal is taken as perfectly ordered, and any mixing of its elements on one kind of site, as in a solid solution, would usually lower the conductivity, and greatly if their masses differ widely.", "The forces are those of the ferromagnetic state that was calculated, at 0 K. Heat that the spins carry is left out, and so is their scattering of phonons. That scattering would lower the lattice's part, above all where the spins are disordered. In our test at 300 K, MnF₂, MnO and MnTe, and NiO and Fe₂O₃ with a U, came out at 0.7 to 1.4 times their measured conductivities, but Cr₂O₃ at 3.4 times.", "An element's sites are numbered in the order in which the structure lists them.", "Wavevectors q are in the reciprocal axes of the conventional cell.", "The remaining notes are on the crystal's structure and ground state.", "In our tests on oxides, the gap in r²SCAN with a U missed measured ones by 0.5 eV on average, and was about as often too wide as too narrow.", "r²SCAN+U can choose the wrong magnetic order, or give one to a crystal that really has none."], "caution": "Some of these results are doubtful; see the notes after them.", "values": {"conductivity_W_per_m_K": null}, "structure": {"cell": {"a": 6.935, "b": 7.41, "c": 7.742, "alpha": 81.1, "beta": 70.73, "gamma": 85.08}, "sites": [["Rb", "2i", 0.4013, 0.7753, 0.2074], ["Co", "1a", 0, 0, 0], ["H", "2i", 0.1217, 0.1856, 0.6477], ["H", "2i", 0.1156, 0.3202, 0.7901], ["H", "2i", 0.2363, 0.4622, 0.041], ["H", "2i", 0.4251, 0.2351, 0.4181], ["P", "2i", 0.1561, 0.2321, 0.2587], ["P", "2i", 0.2602, 0.6932, 0.745], ["O", "2i", 0.0562, 0.2104, 0.7753], ["O", "2i", 0.0856, 0.7339, 0.6463], ["O", "2i", 0.1918, 0.113, 0.1098], ["O", "2i", 0.2356, 0.158, 0.4151], ["O", "2i", 0.2357, 0.4996, 0.8431], ["O", "2i", 0.2465, 0.4247, 0.1709], ["O", "2i", 0.2519, 0.8376, 0.8637], ["O", "2i", 0.4526, 0.707, 0.5687]], "relaxed_in": "r²SCAN+U (U = 2.3 eV on Co)", "starting_structure": "a calculated one from the Materials Project"}, "ground_state": {"method": "r²SCAN+U", "program": "dft", "energy_above_hull_meV_per_atom": 0, "magnetic_order": "ferromagnetic", "kind_of_order_is_decided_in_this_method": false}, "notes_on_the_results": {"notes": ["Those differ slightly, which adds to the error of any difference between the runs, and can by itself fail a check.", "The conductivity isn't settled, since the calculation gives its phonons a mean width of 9.1% of their frequencies, which is too wide for the method, whose limit is 8%. That width may be the method's error, since the crystal has stiff bonds, with phonons up to 3469 cm⁻¹, and where such bonds swing, as in a molecular ion, this method can overstate four-phonon scattering. Without four-phonon scattering, whose calculated rates are unsure once they are so high, the mean width would be 3.5%. The fitted force constants give no imaginary phonon.", "The solution itself came to 0.99 W/(m K), as a mean over directions. That and the figures below may be far off, and count as no values. In our tests, crystals that were too anharmonic mostly came out at 0.4 to 0.9 times their measured conductivities, but CuI at 4 times. The force constants were fitted to the forces in 142 randomly displaced supercells, with Born charges found by perturbation theory with PBEsol+U, on the crystal as relaxed in that, with a U of 3.32 eV on Co.", "By direction, the solution came to 1.09 W/(m K) along a, 0.93 along b and 1.12 along c, and its principal values are 0.81, 0.90 and 1.28. The lowest lies 26° from the normal to a and c.", "The heat capacity is 1.92 MJ/(m³ K). In displacements as large as classical thermal motion's, the cubic forces are 15% of the harmonic ones. The strongest bonds set that figure, which says little of a loosely held atom. Over all the modes, most of which carry little heat, the phonons' widths are on average 9.1% of their frequencies, and would be 3.5% without four-phonon scattering. Four-phonon collisions make 33% of the scattering of those that carry the heat.", "Half of the heat is carried by phonons below 37 cm⁻¹, and nine tenths below 254, in a spectrum that reaches 3469 and whose widest gap runs from 1660 to 2569. Half is carried by free paths of over 6.6 nm, in modes that hold 0.82% of the heat capacity. Half is carried by phonons that are faster than 2.0 km/s, and half by those that live longer than 2.8 ps. These medians follow whichever modes still carry the heat, so more scattering can raise them.", "By frequency, in steps of 50 cm⁻¹ from zero, the shares of the heat are 68, 12, 4, 3, 2, 1, 2, 1 and 2%, with 4% above 450. By branch, counted from the lowest at each wavevector, the first 6 carry 26, 33, 12, 2, 1 and 1%, and the other 87 together 25%.", "These are the 8 modes with the largest shares of the heat on this mesh of 175 wavevectors, each with its number of equivalent wavevectors, its frequency, speed and lifetime, and their joint share: branch 2 at q = (1/7, 0, 0), ×2, 15 cm⁻¹, 2.6 km/s, 13 ps, 3.5%; branch 2 at q = (0, 0, 1/5), ×2, 18 cm⁻¹, 1.6 km/s, 25 ps, 3.2%; branch 2 at q = (1/7, 0, 1/5), ×2, 30 cm⁻¹, 2.8 km/s, 7.8 ps, 3.0%; branch 2 at q = (0, 1/5, 0), ×2, 18 cm⁻¹, 2.0 km/s, 10 ps, 2.4%; branch 1 at q = (0, 1/5, 0), ×2, 15 cm⁻¹, 2.2 km/s, 7.8 ps, 2.1%; branch 1 at q = (1/7, 0, 0), ×2, 13 cm⁻¹, 2.2 km/s, 10 ps, 1.9%; branch 2 at q = (1/7, 0, −1/5), ×2, 32 cm⁻¹, 3.2 km/s, 5.1 ps, 1.9%; branch 2 at q = (1/7, 1/5, 1/5), ×2, 34 cm⁻¹, 2.4 km/s, 6.3 ps, 1.8%. The modes nearest Γ also stand for the longer waves that the mesh misses, so their shares, and those of the lowest frequencies, depend on the mesh. The four-phonon rates are sampled at random, so the lifetime and share of a mode that is scattered mostly that way can be far off.", "It would be 35% higher without four-phonon scattering, the same with one isotope of each element, and the same by relaxation times, which treat every collision as resisting the flow. Tunnelling between modes gives 52% of it, or 0.52 W/(m K), which is left out of the shares of the heat above. Our own correction for the longest sound waves, which phono3py's mesh samples poorly, gives 8% of the conductivity. In grains of 100 nm, whose walls scatter every phonon, it is 0.95 W/(m K), or 96% as much. That includes 0.52 W/(m K) of tunnelling, which was calculated again with the walls' scattering added to the modes' widths. Of the heat in those grains, tunnelling aside, half is carried below 39 cm⁻¹ and nine tenths below 277, and the lowest three branches carry 68%. With tunnelling, the conductivity within such a grain is 1.04 W/(m K) along a, 0.89 along b and 1.06 along c. Tunnelling isn't calculated again for the mean values without four-phonon scattering and with one isotope of each element, but is held at 0.52 W/(m K).", "By the fitted force constants, the lowest optical mode at Γ is 48 cm⁻¹, with 51% of its kinetic energy on Rb, 35% on O and 13% on P; and the lowest mode of the waves that double the cell, at q = (0, 0, 1/2), is 20 cm⁻¹, moving the atoms mostly along a, with 40% of its kinetic energy on O, 30% on Rb and 20% on P (10% on P2). Under 40 cm⁻¹ the fit can be off by tens of cm⁻¹, and can hide a weak instability. A mode can be low because its atoms are heavy, so these shares needn't show which atom is held most loosely.", "At 300 K its phonons are strongly damped. Heat then also shifts their frequencies, which is left out, and can change the value by a third or more. The widths and the four-phonon share may be too high, and the conductivity too low, since the crystal has stiff bonds, with phonons up to 3469 cm⁻¹, and where such bonds swing, as in a molecular ion, this method can overstate four-phonon scattering. Hydrogen's zero-point motion is large, and its effect on the force constants is left out. In our test, r²SCAN gave LiH 1.5 times its measured conductivity, and NaH 3 times a pressed pellet's.", "A separate calculation of its harmonic spectrum, by frozen waves, found no imaginary mode at its own wavevectors.", "The remaining notes are on the crystal's structure and ground state.", "The magnetic order is undecided, since the lowest states are too close to rank with confidence."]}, "run_times": {"this_property": ["Drawing of randomly displaced supercells: 7 s on 4 vCPUs (Intel Xeon).", "r²SCAN+U single point, 138 runs (spin-polarised): from 18 s (93 atoms, 2 k-points) to 7.0 min (155 atoms, 4 k-points) on 16 vCPUs, summing to 4.4 h.", "r²SCAN+U single point, 4 runs (4 k-points, spin-polarised): from 3.6 min (93 atoms) to 29 min (124 atoms) on 16 vCPUs (AMD EPYC), summing to 76 min.", "r²SCAN+U single point, 4 runs (155 atoms, 4 k-points, spin-polarised): 16 to 25 min each on 32 vCPUs (AMD EPYC), summing to 78 min.", "r²SCAN+U single point, with its SCF unconverged, 4 runs (155 atoms, 4 k-points, spin-polarised): 13 to 15 min each on 16 vCPUs (AMD EPYC), summing to 55 min.", "PBEsol+U single point, 3 runs (31 atoms, spin-polarised): from 15 s (36 k-points) to 30 s (120 k-points) on 16 vCPUs (AMD EPYC), summing to 61 s.", "PBEsol+U search for the lowest filling of the orbitals (31 atoms, 8 k-points, spin-polarised, light settings): 58 s on 4 vCPUs (AMD EPYC).", "PBEsol+U relaxation (31 atoms, 36 k-points, spin-polarised, 12 steps): 41 s on 16 vCPUs (AMD EPYC).", "PBEsol+U single point with band energies, 2 runs (31 atoms, 120 k-points, spin-polarised): 33 s (bands at 47 k-points) and 41 s (bands at 126 k-points) on 16 vCPUs (AMD EPYC).", "PBEsol+U DFPT permittivity and Born charges with their ground state (31 atoms, 36 k-points, further k-points of its own for the field's response, spin-polarised): 2.8 min on 16 vCPUs (AMD EPYC).", "phono3py and FourPhonon, phonon Boltzmann transport with three-phonon scattering and randomly sampled four-phonon processes, after a fit of force constants to given forces (31 atoms, 175 three-phonon q-points): 34 min on 32 vCPUs (AMD EPYC).", "Together these used 166 vCPU-hours."]}}